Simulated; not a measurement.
{"formula": "Sr2Ir4InSn3", "space_group": "P-4m2", "property": "relaxed structure and formation energy", "method": {"name": "r²SCAN", "program": "our DFT code", "known_error": "On alloys and other crystals with few anions or none in our tests, it missed measured formation enthalpies by 0.05 eV per atom and volumes by 1.5% on average. Its competing phases and elements may have used any of our builds. Put on one zero, their energies agreed within 0.13 meV per atom in nine of ten, but about one magnetic run in fifty ended in another state."}, "notes": ["A learned potential took the relaxation's first steps, and DFT finished it. No distortion of lower symmetry was looked for, except any that an order of spins or orbitals brings, so the crystal may be unstable against one.", "The values with spin–orbit coupling rest on a further run, with no atom moved. All the others leave it out. In our tests on six compounds, our DFT code and VASP differed by 0.01 eV per atom on average in the coupling's effect on the formation energy.", "The hull is built from a list of measured and predicted phases of these elements, in the same method. Most of those were relaxed by a learned potential and then loosely by DFT, which in a few left the potential's cell as it was.", "In our tests the cohesive energies of 22 transition metals missed by 0.4 eV per atom on average, and a compound carries its elements' errors in proportion.", "The states at the Fermi level are averaged over about 0.1 eV.", "A label such as Ir1 counts that element's sites, in the structure's order.", "The formation energy is relative to fcc Sr (ferromagnetic in r²SCAN, unlike the real metal; the moments lower that metal by about 8 meV per Sr atom), fcc Ir, tetragonal In and grey Sn.", "Our list of phases has no other structure of this formula, so none was compared.", "r²SCAN puts grey tin, the reference for Sn, about 0.1 eV per atom too far below white tin, the metal (against the real difference in Mehl et al., arXiv:2010.07168). So a metal's formation energy can be about 0.1 eV too high for each Sn atom, as our fit to measured intermetallics also finds, with a wide scatter. That changes its energy above the hull only where elemental Sn is a competing phase."], "values": {"formation_energy_eV_per_atom": -0.506, "energy_above_hull_meV_per_atom": 0, "cohesive_energy_eV_per_atom": 4.93, "band_gap_eV": 0.0, "states_at_fermi_level_per_eV_per_atom": 0.43, "unenhanced_sommerfeld_coefficient_mJ_per_K2_per_mol_of_atoms": 1.01, "density_g_per_cm3": 10.58, "volume_Å3_per_atom": 22.2, "magnetic_order": "none", "formation_energy_with_spin_orbit_eV_per_atom": -0.484, "band_gap_with_spin_orbit_eV": 0.0, "states_at_fermi_level_with_spin_orbit_per_eV_per_atom": 0.46, "dimensions_of_bonding": 3, "is_polar": false, "nearest_neighbours_Å": {"Ir–Sn": 2.64, "Ir–In": 2.69, "Sr–Sn": 3.43}, "neighbours": {"Sr": "6 Sn (4 at 3.43 and 2 at 3.61 Å), 8 Ir (4 at 3.44 and 4 at 3.51 Å) and 2 In at 3.61 Å [1 more Sn at 4.10 Å]", "Ir1 and Ir2": "4 Sn at 2.64 Å, 4 Ir at 3.17 Å and 4 Sr at 3.51 Å", "Ir3": "3 Sn (1 at 2.64 and 2 at 2.69 Å), 2 In at 2.69 Å and 4 Sr at 3.44 Å", "In": "4 Ir at 2.69 Å, 4 Sn at 3.17 Å and 4 Sr at 3.61 Å [distorted cuboctahedron]", "Sn1": "4 Ir at 2.69 Å, 4 In at 3.17 Å and 4 Sr at 3.61 Å [distorted cuboctahedron]", "Sn2": "5 Ir at 2.64 Å and 4 Sr at 3.43 Å [1 more Sr at 4.10 Å]"}, "lowest_mixture_of_other_formulas": [{"formula": "SrIr2Sn2", "space_group": "P4/nmm", "share_of_atoms": 0.75, "formation_energy_eV_per_atom": -0.524, "structure_is_from": "OQMD"}, {"formula": "SrIr2In2", "space_group": "I4/mmm", "share_of_atoms": 0.25, "formation_energy_eV_per_atom": -0.427, "structure_is_from": "OQMD"}], "energy_above_that_mixture_meV_per_atom": -6}, "structure": {"cell": {"a": 4.483, "c": 11.048}, "sites": [["Sr", "2g", 0, 0.5, 0.2444], ["Ir", "1a", 0, 0, 0], ["Ir", "1b", 0.5, 0.5, 0], ["Ir", "2g", 0, 0.5, 0.6347], ["In", "1c", 0.5, 0.5, 0.5], ["Sn", "1d", 0, 0, 0.5], ["Sn", "2g", 0, 0.5, 0.8733]], "relaxed_in": "r²SCAN", "before_relaxation": {"source": "a calculated one from the Alexandria database", "space_group": "P-4m2", "cell": {"a": 4.516, "c": 11.13}, "sites": [["Sr", "2g", 0, 0.5, 0.2436], ["Ir", "1a", 0, 0, 0], ["Ir", "1b", 0.5, 0.5, 0], ["Ir", "2g", 0, 0.5, 0.635], ["In", "1c", 0.5, 0.5, 0.5], ["Sn", "1d", 0, 0, 0.5], ["Sn", "2g", 0, 0.5, 0.8729]]}}, "notes_on_the_results": {"notes": ["The relaxed crystal is itself among the listed phases, one from Alexandria.", "No lower state came from starting with parallel or opposed spins."]}, "run_times": {"relaxation_and_ground_state": ["The learned potential PET-MAD, first guess at the structure, which DFT may not use (10 atoms): 12 s on 4 vCPUs (AMD EPYC).", "Our DFT code, r²SCAN single point, 9 runs: from 11 s (10 atoms, 144 k-points, light settings) to 60 s (20 atoms, 72 k-points, spin-polarised, light settings) on 4 vCPUs (AMD EPYC), summing to 4.5 min.", "Our DFT code, r²SCAN single point, 2 runs (20 atoms, 72 k-points, spin-polarised, light settings): 23 to 36 s each on 16 vCPUs (AMD EPYC).", "Our DFT code, r²SCAN relaxation (10 atoms, 196 k-points, 6 steps): 15 s on 16 vCPUs (AMD EPYC).", "Our DFT code, r²SCAN single point with band energies (10 atoms, 196 k-points, bands at 121 k-points): 17 s on 16 vCPUs (AMD EPYC).", "Our DFT code, r²SCAN single point with density of states (10 atoms, 147 k-points, 1,176-point k-mesh for the density of states): 16 s on 16 vCPUs (AMD EPYC).", "Our DFT code, r²SCAN+SOC single point with density of states (10 atoms, 147 k-points, 1,176-point k-mesh for the density of states): 50 s on 16 vCPUs (AMD EPYC).", "Together these used 61 vCPU-minutes."]}}